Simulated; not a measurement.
{"formula": "C10H18CuN2O8", "space_group": "P2_1/c", "property": "relaxed structure and formation energy", "method": {"name": "r²SCAN+rVV10", "program": "dft", "known_error": "On molecular and organic crystals with hydrogen in our tests, none with a Hubbard U, it put 14 formation energies 0.1 eV per atom below their measured enthalpies, and made volumes 5% too small, on average. Its competing phases and elements may have used any of our builds. Put on one zero, their energies agreed within 0.13 meV per atom in nine of ten, but about one magnetic run in fifty ended in another state."}, "notes": ["The hull is built from a list of measured and predicted phases of these elements, in the same method. Most of those were relaxed by a learned potential and then loosely by DFT, which in a few left the potential's cell as it was.", "In our tests the cohesive energies of 22 transition metals missed by 0.4 eV per atom on average, and a compound carries its elements' errors in proportion.", "The formation energy leaves out zero-point energy, which matters with so much hydrogen.", "An organic compound can lie far above the hull and still keep, since its bonds change only over high barriers.", "The groups are judged by their atoms' distances, and leave out bonds to metals.", "A label such as H1 counts that element's sites, in the structure's order.", "The formation energy is relative to N₂ molecules, H₂ molecules, fcc Cu, graphite and O₂ molecules.", "Our list of phases has no other structure of this formula, so none was compared.", "r²SCAN binds monovalent Cu in oxides too weakly against divalent Cu and the metal, by about 0.1 eV for each Cu atom in our test against measurement. So it makes Cu₂O unstable against CuO and Cu, though the real one is stable.", "Without a U, the gap in r²SCAN+rVV10 of a compound with moments on an open d shell can be several times too narrow.", "r²SCAN+rVV10 can choose the wrong magnetic order, or give one to a crystal that really has none."], "values": {"formation_energy_eV_per_atom": -0.491, "energy_above_hull_meV_per_atom": 211, "cohesive_energy_eV_per_atom": 4.48, "band_gap_eV": 1.36, "gap_is_direct": false, "least_direct_gap_eV": 1.45, "density_g_per_cm3": 1.74, "volume_Å3_per_atom": 8.73, "magnetic_order": "antiferromagnetic", "kind_of_order_is_decided_in_this_method": true, "net_moment_μB_per_formula_unit": 0.0, "covalent_groups_of_non_metals_per_formula_unit": {"C3H7NO": 2, "H2O": 2, "C4O4": 1}, "dimensions_of_bonding": 1, "is_polar": false, "nearest_neighbours_Å": {"H–O": 0.99, "H–C": 1.09, "C–O": 1.24, "N–C": 1.34, "Cu–O": 1.97}, "neighbours": {"N": "3 C (1 at 1.34 and 2 at 1.45 Å)", "H1 and H2": "1 O at 0.99 Å, facing 1 O at 1.65 to 1.74 Å (O–H···O 170 to 171°)", "H3, H4, H5, H6, H7, H8 and H9": "1 C at 1.09 to 1.10 Å", "Cu": "6 O (2 at 1.97, 2 at 1.98 and 2 at 2.40 Å) [CuO₆ octahedron, uneven bonds, angles 85 to 95°]", "C1 and C2": "1 O at 1.25 Å and 2 C at 1.47 Å", "C3": "1 H at 1.10 Å, 1 O at 1.24 Å and 1 N at 1.34 Å (O–C–N 125°)", "C4 and C5": "3 H at 1.09 Å and 1 N at 1.45 Å", "O1": "1 C at 1.25 Å", "O2": "1 C at 1.25 Å and 1 Cu at 1.97 Å (C–O–Cu 128°)", "O3": "2 H at 0.99 Å (105° apart) and 1 Cu at 1.98 Å", "O4": "1 C at 1.24 Å and 1 Cu at 2.40 Å (C–O–Cu 124°)"}, "lowest_mixture_of_other_formulas": [{"formula": "(NH4)2CO3·H2O", "space_group": "Pnma", "share_of_atoms": 0.436, "formation_energy_eV_per_atom": -0.855, "structure_is_from": "OQMD"}, {"formula": "H2O", "space_group": "R-3", "share_of_atoms": 0.308, "formation_energy_eV_per_atom": -1.067, "structure_is_from": "the Materials Project"}, {"formula": "C", "share_of_atoms": 0.231}, {"formula": "Cu", "share_of_atoms": 0.026}], "energy_above_that_mixture_meV_per_atom": 211}, "structure": {"cell": {"a": 8.417, "b": 7.676, "c": 11.965, "beta": 118.22}, "sites": [["N", "4e", 0.4537, 0.2289, 0.9425], ["H", "4e", 0.077, 0.0053, 0.2283], ["H", "4e", 0.0766, 0.6896, 0.6892], ["H", "4e", 0.2163, 0.103, 0.8362], ["H", "4e", 0.2865, 0.7093, 0.4026], ["H", "4e", 0.366, 0.2057, 0.7482], ["H", "4e", 0.3689, 0.5764, 0.9454], ["H", "4e", 0.3981, 0.6713, 0.6526], ["H", "4e", 0.4578, 0.7129, 0.8679], ["H", "4e", 0.4925, 0.6145, 0.179], ["Cu", "2a", 0, 0, 0], ["C", "4e", 0.0011, 0.5493, 0.0812], ["C", "4e", 0.0138, 0.6251, 0.9729], ["C", "4e", 0.3088, 0.1455, 0.9335], ["C", "4e", 0.4069, 0.7097, 0.936], ["C", "4e", 0.4848, 0.2484, 0.8339], ["O", "4e", 0.0046, 0.6086, 0.1796], ["O", "4e", 0.031, 0.7269, 0.4364], ["O", "4e", 0.117, 0.5711, 0.6802], ["O", "4e", 0.2781, 0.1169, 0.0232]], "relaxed_in": "r²SCAN+rVV10", "before_relaxation": {"source": "a measured one from the Crystallography Open Database", "space_group": "P2_1/c", "cell": {"a": 8.632, "b": 7.718, "c": 12.069, "beta": 116.9}, "sites": [["N", "4e", 0.4497, 0.2231, 0.9454], ["H", "4e", 0.0783, 0.0048, 0.2215], ["H", "4e", 0.0846, 0.6774, 0.6885], ["H", "4e", 0.22, 0.1268, 0.8596], ["H", "4e", 0.309, 0.7145, 0.4152], ["H", "4e", 0.3815, 0.2122, 0.763], ["H", "4e", 0.3953, 0.5997, 0.9347], ["H", "4e", 0.4194, 0.6712, 0.6521], ["H", "4e", 0.4524, 0.7485, 0.8705], ["H", "4e", 0.4873, 0.6353, 0.1677], ["Cu", "2a", 0, 0, 0], ["C", "4e", 0.0058, 0.547, 0.0826], ["C", "4e", 0.0156, 0.6244, 0.9743], ["C", "4e", 0.3054, 0.1493, 0.9348], ["C", "4e", 0.4155, 0.7232, 0.9337], ["C", "4e", 0.484, 0.2446, 0.8381], ["O", "4e", 0.0155, 0.6046, 0.1822], ["O", "4e", 0.035, 0.7276, 0.4399], ["O", "4e", 0.1094, 0.5678, 0.6767], ["O", "4e", 0.2696, 0.1218, 0.0215]]}}, "measured": ["Measured at 203 K: a = 8.632 Å, b = 7.718 Å, c = 12.069 Å and β = 116.90° (Alleyne et al., Journal of the Chemical Society, Dalton Transactions, 1998; COD 7027109). The relaxed volume is 5.0% smaller. In the measured cell, the relaxed fractional coordinates put every atom but H within 0.14 Å of its measured place, and every H within 0.36 Å. A measured place of H is often rough, above all where it was found with X-rays, which hardly see H and put it too near the atom that it is bonded to."], "notes_on_the_results": {"notes": ["DFT reaches this structure both by itself and after a learned potential has taken the relaxation's first steps. No distortion of lower symmetry was looked for, except any that an order of spins or orbitals brings, so the crystal may be unstable against one.", "Its volume ends 5% smaller than in the measured structure from which it began. The calculation leaves out thermal and zero-point expansion.", "The strongest bonds, judged by their lengths, form chains, and the shortest contact between those is H–O at 1.74 Å. Between atoms other than H it is O–O at 2.72 Å.", "The spins lie 7.1 Å or more apart and hardly couple, so they would be paramagnetic at all but the lowest temperatures.", "The band gap is indirect, from Γ to the zone-boundary point k = (0, 0.5, 0.5). The least direct gap lies at a point near k = (0.2, 0.25, 0.1). Here k is in the reciprocal axes of the conventional cell."]}, "run_times": {"relaxation_and_ground_state": ["The learned potential PET-MAD, first guess at the structure, which DFT may not use (78 atoms): 20 s on 4 vCPUs (Intel Xeon).", "r²SCAN+rVV10 single point, 11 runs: from 9 s (78 atoms, 12 k-points, light settings) to 25 s (156 atoms, 9 k-points, spin-polarised, light settings) on 16 vCPUs (AMD EPYC), summing to 3.1 min.", "r²SCAN+rVV10 relaxation, 4 runs (78 atoms, spin-polarised): from 36 s (60 k-points, 2 steps) to 75 s (18 k-points, 15 steps) on 16 vCPUs (AMD EPYC), summing to 3.7 min.", "r²SCAN+rVV10 single point with band energies, 2 runs (78 atoms, 60 k-points, spin-polarised): 79 s (bands at 44 k-points) and 90 s (bands at 65 k-points) on 16 vCPUs (AMD EPYC).", "Together these used 2.6 vCPU-hours."]}}